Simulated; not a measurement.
{"material": "Ba₀.₅Pb₀.₅Zr₀.₂₅Sn₀.₇₅O₃/LaLuO₃ on Ba₀.₅Pb₀.₅Zr₀.₂₅Sn₀.₇₅O₃(001)", "family": "junctions of perovskite oxides", "design": {"substrate": "Ba0.5Pb0.5Zr0.25Sn0.75O3", "face": "001", "first": "Ba0.5Pb0.5Zr0.25Sn0.75O3", "second": "LaLuO3"}, "junction": "Ba₀.₅Pb₀.₅Zr₀.₂₅Sn₀.₇₅O₃/LaLuO₃ on Ba₀.₅Pb₀.₅Zr₀.₂₅Sn₀.₇₅O₃(001)", "structure": "perovskite", "substrate": "Ba₀.₅Pb₀.₅Zr₀.₂₅Sn₀.₇₅O₃", "face": "(001)", "method": {"program": "dft", "version": "0.2.0 for most permittivities and relaxations of superlattices", "settings": "PAW at 520 eV. Each layer is relaxed in r²SCAN as a strained bulk crystal. Its band edges are those of a dielectric-dependent hybrid, which is PBE0 with its share of exact exchange set once to the inverse of the layer's electronic permittivity in r²SCAN. r²SCAN adds the shifts from a finer k-mesh and from spin–orbit coupling. The potentials at the atoms of an r²SCAN superlattice line up the two layers, whose middles are held while the interfaces relax, and the barriers are the mean of its two interfaces'."}, "check_against_measurements": {"summary": "The barrier for holes was compared with five measured junctions (Schafranek et al., 2011; Treske et al., 2015; Baniecki et al., 2017; Kim et al., 2019; Hoffmann et al., 2026), which are too few for a verdict. Two of the five are photoemission values that their authors think 0.3 and 0.4 eV too small, and two more junctions were left out since laboratories disagree. Its mean error was 0.58 eV in a value, more than the measured values' mean size of 0.34 eV, and 0.43 eV in a change between two junctions, which beats predicting no change (0.73 eV) only through one of the five. Two barriers calculated as 1.1 eV were measured as 0.16 and 0.30 eV, and one calculated as −0.54 eV as 0.15 eV. HSE06, which hadn't been chosen beforehand, did better on the same five, with 0.37 eV in a value and 0.16 eV in a change. The barrier for electrons did worse than predicting no change, with a mean error of 1.2 eV on six junctions, whose values were derived from valence offsets and gaps, or from tunnelling fits that their authors call underestimates (Kim et al., 2017 and 2019; Cho et al., 2021). Alloys and the gaps are unchecked.", "properties": {"barrier for holes": {"bar": "missed, with too few cases, an error in a change of 0.43 eV, against a bar of 0.35 and 0.73 for predicting no change, and an error in a value of 0.58 eV, against a bar of 0.17", "least_change_taken_as_resolved": "0.75 eV"}}, "failed": {"barrier for electrons": "an error in a change of 0.83 eV, against a bar of 0.13 and 0.27 for predicting no change"}}, "warnings": "An alloy is one small ordered cell, the interfaces are undoped, and the atoms don't vibrate. Whether a layer could be grown, or would relax its strain, separate or take another structure, is untested. Each bulk layer keeps a centre of inversion, so a ferroelectric is calculated unpolarised. The superlattice's free planes can polarise. In five junctions with a titanate, barring their moves in the plane changed the r²SCAN line-up by up to 0.05 eV. Relaxed in the DFT code's r²SCAN, eleven alloys' lattice constants lay from 0.1% below to 0.8% above the interpolated ones, so an alloy's strains can be out by that much. Two B cations in equal amounts are in rock-salt order, whose gap may be far from a random alloy's. The layers share an AO plane at one interface and a BO₂ plane at the other, and the barriers are the mean of the two. Those planes leave no charge even where the cations' valences differ, so any electron gas is left out.", "definitions": "The barrier for electrons is the second layer's conduction edge less the first's, and that for holes is the first's valence edge less the second's. Of the four methods, the last is the result, and the only one that the check against measurements speaks of. The substrate only sets the lattice in the plane. Strain is positive under tension, against a lattice that in an alloy is interpolated linearly between calculated ones.", "barriers_from_the_first_layer_into_the_second_eV": {"r²SCAN": {"electrons": 2.094, "holes": -0.777}, "HSE06": {"electrons": 2.592, "holes": -0.288}, "dielectric-dependent hybrid": {"electrons": 2.659, "holes": -0.188}, "that hybrid with spin–orbit coupling": {"electrons": 2.683, "holes": -0.398}}, "calculated_alignment": "staggered (type II)", "layers": [{"material": "Ba₀.₅Pb₀.₅Zr₀.₂₅Sn₀.₇₅O₃", "is_an_ordered_model_of_an_alloy": true, "strains_along_the_cell_vectors_in_the_plane_percent": [0.0, 0.0], "principal_strains_in_the_plane_percent": [0.0, 0.0], "strain_along_the_growth_percent": 0.6, "mean_bonds_A": {"Zr–O": 2.09, "Sn–O": 2.068}, "mean_B_O_B_angles_degrees": {"in the plane": 170.6, "across the plane": 168.1}, "electronic_permittivity_r2scan": 4.85, "share_of_exact_exchange": 0.206, "orbitals_of_the_edges_r2scan": {"valence": {"O 2p": 0.734, "Sn 5p": 0.013, "Pb 6s": 0.235, "Pb 6p": 0.011}, "conduction": {"O 2s": 0.154, "O 2p": 0.239, "Zr 5s": 0.017, "Zr 4d": 0.015, "Sn 5s": 0.52, "Ba 6s": 0.017, "Pb 6s": 0.02, "Pb 6p": 0.01}}, "gap_eV": {"r²SCAN": 3.267, "HSE06": 3.999, "dielectric-dependent hybrid": 4.347, "that hybrid with spin–orbit coupling": 4.325}, "structure_before_relaxing_A": {"symbols": ["O", "O", "O", "O", "O", "O", "O", "O", "O", "O", "O", "O", "Zr", "Sn", "Sn", "Sn", "Ba", "Pb", "Ba", "Pb"], "cell": [[5.825, 0.0, 0.0], [0.0, 5.825, 0.0], [0.0, 0.0, 8.237]], "positions": [[1.310625, 1.601875, -0.205945], [4.223125, 1.310625, 0.205945], [1.601875, 4.514375, -0.205945], [4.514375, 4.223125, 0.205945], [0.291222, 0.0, 2.05925], [2.621278, 2.9125, 2.05925], [1.310625, 1.601875, 4.324445], [4.223125, 1.310625, 3.912555], [1.601875, 4.514375, 4.324445], [4.514375, 4.223125, 3.912555], [-0.291222, 0.0, 6.17775], [3.203722, 2.9125, 6.17775], [0.0, 0.0, 0.0], [2.9125, 2.9125, 0.0], [0.0, 0.0, 4.1185], [2.9125, 2.9125, 4.1185], [2.9125, 0.0, 2.05925], [0.0, 2.9125, 2.05925], [2.9125, 0.0, 6.17775], [0.0, 2.9125, 6.17775]]}, "structure_after_relaxing_A": {"symbols": ["O", "O", "O", "O", "O", "O", "O", "O", "O", "O", "O", "O", "Zr", "Sn", "Sn", "Sn", "Ba", "Pb", "Ba", "Pb"], "cell": [[5.825, 0.0, 0.0], [0.0, 5.825, 0.0], [-0.011729, 0.016645, 8.286815]], "positions": [[1.50424, 1.436766, 8.187322], [4.377124, 1.48873, 0.01548], [1.436147, 4.352915, 8.271336], [4.309031, 4.404879, 0.099493], [0.086808, 0.164681, 2.104403], [2.672658, 2.838707, 2.09219], [1.259028, 1.659904, 4.253785], [4.195318, 1.301971, 4.130432], [1.617953, 4.539675, 4.156383], [4.554242, 4.181741, 4.03303], [5.726463, -0.148036, 6.182413], [3.140612, 3.002938, 6.194625], [-0.0, -0.0, -0.0], [2.9125, 2.9125, -0.0], [-0.005865, 0.008323, 4.143408], [2.906635, 2.920823, 4.143408], [2.933159, -0.020814, 2.057952], [0.170659, 2.778572, 2.1327], [2.880112, 0.037459, 6.228864], [-0.182388, 3.063073, 6.154115]]}}, {"material": "LaLuO₃", "is_an_ordered_model_of_an_alloy": false, "strains_along_the_cell_vectors_in_the_plane_percent": [-1.52, -1.52], "principal_strains_in_the_plane_percent": [-1.52, -1.52], "strain_along_the_growth_percent": 1.46, "mean_bonds_A": {"Lu–O": 2.199}, "warning": "The spin–orbit shift of a valence edge with Lu 4f in it is r²SCAN's, and is too large. In LaLuO₃ the DFT code gives 0.21 eV in r²SCAN, and 0.04 eV in the hybrid itself.", "mean_B_O_B_angles_degrees": {"in the plane": 142.3, "across the plane": 142.0}, "electronic_permittivity_r2scan": 4.38, "share_of_exact_exchange": 0.229, "orbitals_of_the_edges_r2scan": {"valence": {"O 2p": 0.66, "Lu 5p": 0.007, "Lu 4f": 0.295, "La 5p": 0.005, "La 5d": 0.025, "La 4f": 0.008}, "conduction": {"O 2p": 0.018, "Lu 5d": 0.313, "La 5d": 0.127, "La 4f": 0.542}}, "gap_eV": {"r²SCAN": 4.584, "HSE06": 6.303, "dielectric-dependent hybrid": 6.817, "that hybrid with spin–orbit coupling": 6.61}, "structure_before_relaxing_A": {"symbols": ["O", "O", "O", "O", "O", "O", "O", "O", "O", "O", "O", "O", "Lu", "Lu", "Lu", "Lu", "La", "La", "La", "La"], "cell": [[5.825, 0.0, 0.0], [0.0, 5.825, 0.0], [0.0, 0.0, 8.442309]], "positions": [[1.310625, 1.601875, -0.21106], [4.223125, 1.310625, 0.21106], [1.601875, 4.514375, -0.21106], [4.514375, 4.223125, 0.21106], [0.291247, 0.0, 2.110577], [2.621253, 2.9125, 2.110577], [1.310625, 1.601875, 4.432214], [4.223125, 1.310625, 4.010095], [1.601875, 4.514375, 4.432214], [4.514375, 4.223125, 4.010095], [-0.291247, 0.0, 6.331732], [3.203747, 2.9125, 6.331732], [0.0, 0.0, 0.0], [2.9125, 2.9125, 0.0], [0.0, 0.0, 4.221154], [2.9125, 2.9125, 4.221154], [2.9125, 0.0, 2.110577], [0.0, 2.9125, 2.110577], [2.9125, 0.0, 6.331732], [0.0, 2.9125, 6.331732]]}, "structure_after_relaxing_A": {"symbols": ["O", "O", "O", "O", "O", "O", "O", "O", "O", "O", "O", "O", "Lu", "Lu", "Lu", "Lu", "La", "La", "La", "La"], "cell": [[5.825, 0.0, 0.0], [0.0, 5.825, 0.0], [0.0, 0.0, 8.487035]], "positions": [[1.148731, 1.765841, 7.93571], [4.061231, 1.146659, 0.551325], [1.763769, 4.678341, 7.93571], [4.676269, 4.059159, 0.551325], [0.681443, 0.262742, 2.121759], [2.231057, 3.175242, 2.121759], [1.148731, 1.765841, 4.794842], [4.061231, 1.146659, 3.692193], [1.763769, 4.678341, 4.794842], [4.676269, 4.059159, 3.692193], [5.143557, -0.262742, 6.365276], [3.593943, 2.649758, 6.365276], [0.0, 0.0, -0.0], [2.9125, 2.9125, -0.0], [-0.0, 0.0, 4.243517], [2.9125, 2.9125, 4.243517], [2.996195, -0.259483, 2.121759], [-0.083695, 2.653017, 2.121759], [2.828805, 0.259483, 6.365276], [0.083695, 3.171983, 6.365276]]}}], "superlattice": {"thicknesses_A": {"Ba₀.₅Pb₀.₅Zr₀.₂₅Sn₀.₇₅O₃": 22.8, "LaLuO₃": 27.6}, "atoms_held": [1, 3, 6, 8, 11, 14, 17, 20, 23, 26, 29, 31, 34, 36, 39, 42, 45, 48, 51, 53, 56, 59, 63, 66, 70, 73, 76, 79, 82, 85, 89, 92, 95, 98, 102, 105, 108, 111, 115, 118], "structure_before_relaxing_A": {"symbols": ["O", "O", "O", "O", "O", "O", "O", "O", "O", "O", "O", "O", "O", "O", "O", "O", "O", "O", "O", "O", "O", "O", "O", "O", "O", "O", "O", "O", "O", "O", "O", "O", "O", "Zr", "Zr", "Zr", "Sn", "Sn", "Sn", "Sn", "Sn", "Sn", "Sn", "Sn", "Ba", "Ba", "Ba", "Pb", "Pb", "Pb", "Ba", "Ba", "Pb", "Pb", "Pb", "O", "O", "O", "O", "O", "O", "O", "O", "O", "O", "O", "O", "O", "O", "O", "O", "O", "O", "O", "O", "O", "O", "O", "O", "O", "O", "O", "O", "O", "O", "O", "O", "O", "O", "O", "O", "O", "O", "O", "Lu", "Lu", "Lu", "Lu", "Lu", "Lu", "Lu", "Lu", "Lu", "Lu", "Lu", "Lu", "Lu", "La", "La", "La", "La", "La", "La", "La", "La", "La", "La", "La", "La", "La"], "cell": [[5.825, 0.0, 0.0], [0.0, 5.825, 0.0], [-0.032255, 0.045774, 50.371605]], "positions": [[1.483714, 1.465895, 50.272112], [1.50424, 1.436766, 8.187322], [1.492511, 1.453411, 16.474137], [4.365395, 1.505375, 8.302295], [4.353666, 1.52202, 16.58911], [1.415621, 4.382044, 50.356126], [1.436147, 4.352915, 8.271336], [1.424418, 4.36956, 16.558151], [4.297302, 4.421524, 8.386308], [4.285573, 4.438169, 16.673123], [0.086808, 0.164681, 2.104403], [0.075079, 0.181326, 10.391218], [0.06335, 0.197971, 18.678033], [2.672658, 2.838707, 2.09219], [2.660929, 2.855352, 10.379005], [2.6492, 2.871997, 18.66582], [1.259028, 1.659904, 4.253785], [1.247299, 1.676549, 12.5406], [1.23557, 1.693194, 20.827415], [4.195318, 1.301971, 4.130432], [4.183589, 1.318616, 12.417247], [4.17186, 1.335261, 20.704062], [1.617953, 4.539675, 4.156383], [1.606224, 4.55632, 12.443198], [1.594495, 4.572965, 20.730013], [4.554242, 4.181741, 4.03303], [4.542513, 4.198386, 12.319845], [4.530784, 4.215031, 20.60666], [5.726463, 5.676964, 6.182413], [5.714734, 5.693609, 14.469228], [3.140612, 3.002938, 6.194625], [3.128883, 3.019583, 14.48144], [3.117154, 3.036228, 22.768255], [0.0, -0.0, -0.0], [5.813271, 0.016645, 8.286815], [5.801542, 0.03329, 16.57363], [2.900771, 2.929145, 8.286815], [2.889042, 2.94579, 16.57363], [5.819135, 0.008323, 4.143408], [5.807406, 0.024968, 12.430223], [5.795677, 0.041613, 20.717038], [2.906635, 2.920823, 4.143408], [2.894906, 2.937468, 12.430223], [2.883177, 2.954113, 20.717038], [2.933159, 5.804186, 2.057952], [2.92143, 5.820831, 10.344767], [2.909701, 5.837476, 18.631582], [0.170659, 2.778572, 2.1327], [0.15893, 2.795217, 10.419515], [0.147201, 2.811862, 18.70633], [2.880112, 0.037459, 6.228864], [2.868383, 0.054104, 14.515679], [5.642612, 3.063073, 6.154115], [5.630883, 3.079718, 14.44093], [5.619154, 3.096363, 22.727745], [1.116476, 1.811615, 24.359175], [1.116476, 1.811615, 32.84621], [1.116476, 1.811615, 41.333245], [4.028976, 1.192433, 25.461825], [4.028976, 1.192433, 33.94886], [4.028976, 1.192433, 42.435895], [4.061231, 1.146659, 0.551325], [1.731514, 4.724115, 24.359175], [1.731514, 4.724115, 32.84621], [1.731514, 4.724115, 41.333245], [4.644014, 4.104933, 25.461825], [4.644014, 4.104933, 33.94886], [4.644014, 4.104933, 42.435895], [4.676269, 4.059159, 0.551325], [0.649188, 0.308516, 27.032259], [0.649188, 0.308516, 35.519294], [0.649188, 0.308516, 44.006329], [2.198802, 3.221016, 27.032259], [2.198802, 3.221016, 35.519294], [2.198802, 3.221016, 44.006329], [1.116476, 1.811615, 29.705342], [1.116476, 1.811615, 38.192377], [1.116476, 1.811615, 46.679412], [4.028976, 1.192433, 28.602693], [4.028976, 1.192433, 37.089728], [4.028976, 1.192433, 45.576763], [1.731514, 4.724115, 29.705342], [1.731514, 4.724115, 38.192377], [1.731514, 4.724115, 46.679412], [4.644014, 4.104933, 28.602693], [4.644014, 4.104933, 37.089728], [4.644014, 4.104933, 45.576763], [5.111302, 5.608032, 22.788741], [5.111302, 5.608032, 31.275776], [5.111302, 5.608032, 39.762811], [5.111302, 5.608032, 48.249846], [3.561688, 2.695532, 31.275776], [3.561688, 2.695532, 39.762811], [3.561688, 2.695532, 48.249846], [5.792745, 0.045774, 24.9105], [5.792745, 0.045774, 33.397535], [5.792745, 0.045774, 41.88457], [2.880245, 2.958274, 24.9105], [2.880245, 2.958274, 33.397535], [2.880245, 2.958274, 41.88457], [2.9125, 2.9125, 0.0], [5.792745, 0.045774, 29.154017], [5.792745, 0.045774, 37.641052], [5.792745, 0.045774, 46.128087], [2.880245, 2.958274, 29.154017], [2.880245, 2.958274, 37.641052], [2.880245, 2.958274, 46.128087], [2.96394, 5.611291, 27.032259], [2.96394, 5.611291, 35.519294], [2.96394, 5.611291, 44.006329], [5.70905, 2.698791, 27.032259], [5.70905, 2.698791, 35.519294], [5.70905, 2.698791, 44.006329], [2.79655, 0.305257, 22.788741], [2.79655, 0.305257, 31.275776], [2.79655, 0.305257, 39.762811], [2.79655, 0.305257, 48.249846], [0.05144, 3.217757, 31.275776], [0.05144, 3.217757, 39.762811], [0.05144, 3.217757, 48.249846]]}, "structure_after_relaxing_A": {"symbols": ["O", "O", "O", "O", "O", "O", "O", "O", "O", "O", "O", "O", "O", "O", "O", "O", "O", "O", "O", "O", "O", "O", "O", "O", "O", "O", "O", "O", "O", "O", "O", "O", "O", "Zr", "Zr", "Zr", "Sn", "Sn", "Sn", "Sn", "Sn", "Sn", "Sn", "Sn", "Ba", "Ba", "Ba", "Pb", "Pb", "Pb", "Ba", "Ba", "Pb", "Pb", "Pb", "O", "O", "O", "O", "O", "O", "O", "O", "O", "O", "O", "O", "O", "O", "O", "O", "O", "O", "O", "O", "O", "O", "O", "O", "O", "O", "O", "O", "O", "O", "O", "O", "O", "O", "O", "O", "O", "O", "O", "Lu", "Lu", "Lu", "Lu", "Lu", "Lu", "Lu", "Lu", "Lu", "Lu", "Lu", "Lu", "Lu", "La", "La", "La", "La", "La", "La", "La", "La", "La", "La", "La", "La", "La"], "cell": [[5.825, 0.0, 0.0], [0.0, 5.825, 0.0], [-0.032255, 0.045774, 50.371605]], "positions": [[1.166754, 1.664085, 49.841067], [1.50424, 1.436766, 8.187322], [1.487395, 1.442212, 16.437767], [4.365395, 1.505375, 8.302295], [4.318712, 1.492552, 16.663714], [1.636791, 4.684215, 49.852095], [1.436147, 4.352915, 8.271336], [1.412839, 4.363116, 16.468025], [4.297302, 4.421524, 8.386308], [4.326751, 4.373168, 16.737418], [0.183052, -0.113361, 2.079675], [0.075079, 0.181326, 10.391218], [0.19641, -0.070916, 18.674429], [2.673752, 2.939171, 2.130601], [2.660929, 2.855352, 10.379005], [2.555857, 2.973443, 18.682175], [1.4673, 1.426372, 4.336385], [1.247299, 1.676549, 12.5406], [1.369655, 1.578621, 21.049005], [4.323084, 1.415254, 4.07763], [4.183589, 1.318616, 12.417247], [4.232103, 1.382452, 20.461053], [1.433772, 4.367414, 4.295856], [1.606224, 4.55632, 12.443198], [1.662042, 4.631126, 21.030242], [4.427066, 4.304622, 3.990828], [4.542513, 4.198386, 12.319845], [4.497069, 4.285287, 20.385871], [5.671396, 5.663463, 6.196579], [5.714734, 5.693609, 14.469228], [3.16531, 3.006339, 6.19792], [3.128883, 3.019583, 14.48144], [3.287498, 2.793474, 22.716731], [-0.059504, 0.029462, -0.058741], [5.813271, 0.016645, 8.286815], [5.81687, 0.068763, 16.578616], [2.900771, 2.929145, 8.286815], [2.853709, 2.945316, 16.588322], [5.828073, 0.042349, 4.151487], [5.807406, 0.024968, 12.430223], [5.787792, 0.052869, 20.731407], [2.865308, 2.905477, 4.154425], [2.894906, 2.937468, 12.430223], [2.930504, 2.983212, 20.716596], [2.901963, 5.820613, 2.158912], [2.92143, 5.820831, 10.344767], [2.887926, 5.863615, 18.64371], [-0.047826, 3.140639, 2.197468], [0.15893, 2.795217, 10.419515], [-0.071592, 3.136057, 18.598068], [2.8921, 0.029239, 6.230806], [2.868383, 0.054104, 14.515679], [5.670048, 3.107103, 6.171713], [5.630883, 3.079718, 14.44093], [5.859366, 2.920241, 22.766098], [1.109877, 1.842033, 24.465403], [1.116476, 1.811615, 32.84621], [1.119022, 1.811943, 41.331712], [4.058814, 1.191617, 25.304448], [4.028976, 1.192433, 33.94886], [4.039907, 1.205957, 42.446801], [4.029326, 1.025713, 0.086739], [1.946164, 4.897689, 24.488861], [1.731514, 4.724115, 32.84621], [1.728843, 4.724834, 41.330539], [4.659304, 4.119097, 25.464987], [4.644014, 4.104933, 33.94886], [4.634824, 4.118271, 42.445838], [4.810361, 3.999324, 0.184427], [0.657811, 0.293734, 27.009652], [0.649188, 0.308516, 35.519294], [0.659029, 0.314822, 44.003665], [2.219372, 3.220473, 27.01223], [2.198802, 3.221016, 35.519294], [2.186566, 3.227408, 43.996035], [1.143124, 1.796238, 29.696107], [1.116476, 1.811615, 38.192377], [1.118383, 1.803988, 46.69538], [4.062964, 1.210449, 28.533861], [4.028976, 1.192433, 37.089728], [4.033567, 1.189776, 45.589798], [1.729977, 4.706986, 29.710325], [1.731514, 4.724115, 38.192377], [1.732392, 4.723064, 46.679194], [4.659303, 4.103438, 28.579221], [4.644014, 4.104933, 37.089728], [4.641656, 4.109657, 45.586145], [5.309133, 5.891943, 22.714653], [5.112292, 5.608358, 31.264807], [5.111302, 5.608032, 39.762811], [5.198248, 5.640089, 48.262542], [3.572147, 2.688957, 31.266825], [3.561688, 2.695532, 39.762811], [3.519726, 2.7448, 48.20751], [5.85835, -0.008567, 24.896119], [5.792745, 0.045774, 33.397535], [5.795634, 0.049622, 41.881736], [2.879153, 2.980321, 24.907238], [2.880245, 2.958274, 33.397535], [2.877605, 2.961818, 41.882149], [2.949897, 2.930764, -0.030053], [5.802124, 0.038748, 29.135164], [5.792745, 0.045774, 37.641052], [5.817198, 0.043334, 46.10877], [2.900267, 2.961053, 29.135529], [2.880245, 2.958274, 37.641052], [2.862119, 2.959931, 46.115093], [2.993115, 5.622324, 26.953707], [2.96394, 5.611291, 35.519294], [2.976165, 5.613416, 44.00892], [5.730263, 2.679936, 26.999883], [5.70905, 2.698791, 35.519294], [5.69935, 2.703361, 44.00659], [2.875627, 0.27668, 22.796995], [2.793772, 0.30186, 31.268681], [2.79655, 0.305257, 39.762811], [2.812566, 0.309271, 48.260958], [0.064375, 3.214411, 31.257703], [0.05144, 3.217757, 39.762811], [0.02464, 3.201485, 48.274941]]}}, "run_times": ["r²SCAN relaxation of a strained layer in the DFT code, 4 runs (20 atoms): 120 to 162 s each on 16 vCPUs (Intel Xeon).", "r²SCAN bands and permittivity of a strained layer in the DFT code, 2 runs (20 atoms): 186 to 193 s each on 16 vCPUs (Intel Xeon).", "r²SCAN, HSE06, dielectric-dependent hybrid and spin–orbit levels of a strained layer in the DFT code, 2 runs (20 atoms): 323 to 326 s each on 16 vCPUs (Intel Xeon).", "r²SCAN relaxation of the superlattice (120 atoms): 509 s on 16 vCPUs (Intel Xeon)."]}